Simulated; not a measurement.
{"formula": "Pd8AgSe2", "space_group": "Cm", "property": "Bader charges", "method": {"name": "r²SCAN, with Bader's analysis of the density", "program": "our DFT code", "known_error": "In our tests on over 100 crystals, our DFT code's and VASP's mean charges of an element differed by 0.01 e in the median, and by about 0.3 e at most, in perchlorates, where our DFT code's match a calculation with all the electrons."}, "notes": ["Sites are numbered by element in the order of the structure's list, and are given only where an element's atoms differ by 0.05 e or more.", "A Bader charge is not an oxidation state: in a salt it's usually smaller, and in an alloy it also counts how the atoms share the space.", "Our own script averages the atoms' charges, and gives any maximum of the density on a bond between two like atoms of a non-metal or metalloid to those atoms.", "Electrons between the atoms, as in an electride, count as an atom's unless the density has a maximum there."], "values": {"mean_charges_e": {"Pd": -0.01, "Ag": 0.13, "Se": -0.04}, "charges_of_unlike_sites_e": {"Pd1": 0.0, "Pd2": -0.03, "Pd3": -0.06, "Pd4": 0.04, "Pd5": 0.0}, "mean_basin_volumes_Å3": {"Pd": 16.1, "Ag": 16.8, "Se": 15.5}}, "structure": {"cell": {"a": 6.851, "b": 12.561, "c": 4.885, "beta": 122.59}, "sites": [["Pd", "2a", 0, 0, 0], ["Pd", "2a", 0.2224, 0, 0.6901], ["Pd", "4b", 0.1036, 0.3846, 0.7403], ["Pd", "4b", 0.3928, 0.1986, 0.0622], ["Pd", "4b", 0.4224, 0.3251, 0.5763], ["Ag", "2a", 0.6527, 0, 0.2769], ["Se", "4b", 0.1873, 0.1588, 0.3554]], "relaxed_in": "r²SCAN", "starting_structure": "a calculated one from the Alexandria database"}, "ground_state": {"method": "r²SCAN", "program": "our DFT code", "energy_above_hull_meV_per_atom": 51, "magnetic_order": "none"}, "run_times": {"this_property": ["Our DFT code, r²SCAN single point with Bader charges (11 atoms, 480 k-points): 19 s on 16 vCPUs (AMD EPYC)."]}}